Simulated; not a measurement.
{"material": "amorphous Y₂O₃", "defect": "Mo in place of Y", "method": "These results are calculated by density functional theory, in the hybrid HSE06 unless a key names another functional. The film is modelled by 6 periodic cells, with no surface, which were chosen from 12 for a low energy and a wide gap. First the learned potential PET-MAD-S 1.6 quenched them from the melt at about 600 K/ps, with springs to keep hot anions from pairing. r²SCAN then aged each by keeping whichever of over 100 local disturbances lowered it, and r²SCAN+rVV10 relaxed it to zero stress. Plain r²SCAN then relaxed its atoms once more. Each site is a random Y atom of a cell. The film only relaxes about the defect, and isn't melted or annealed with it, so an impurity that was there during growth may be bonded otherwise. Our plane-wave PAW DFT code relaxed each charge at fixed volume and spin, first in r²SCAN (500 eV) from distorted starts and from the neighbouring charges' structures, and then in HSE06 (450 eV) from the best of those, at the k-point (¼, ¼, ¼), with Γ too for the band edges. Spin–orbit coupling and zero-point motion are left out. Charged cells have Kumagai and Oba's correction, and vertical levels that of Gake et al., both in our own code, with the film's dielectric constants from perturbation theory in r²SCAN, at Γ in one to three of its cells.", "known_error": "In our tests, mostly on vacancies, H and main-group guests in oxides and nitrides, a site's thermodynamic level in HSE06 moved by 0.05 eV in VASP at the same structures (root mean square), by 0.2 in a cell four times as large, and by 0.2 with 60% more starts, which moved a mean of six sites by 0.1. Most hardly moved, and a few by 1 eV or more. Those starts moved HSE06's vertical levels by 0.4 eV, and formation energies in both HSE06 and r²SCAN by 0.2, apart from two sites in Si₃N₄. Where we compared them, HSE06's gaps of such cells lay from about 1.5 eV under measured ones (SiO₂ and AlN) to about 1 over (Nb₂O₅), so whether a level near an edge is in a real film's gap isn't settled.", "check_against_measurements": "In HSE06, eleven vertical levels in amorphous oxides were 0.9 eV from measured absorption, photoemission and detrapping energies (root mean square), which misses our bar of 0.6, though an absorption also has the attraction that these leave out. The error in a change was 1.2 eV, against 2.1 for predicting none. HSE06's thermodynamic levels in two silicate glasses failed against redox potentials in melts: under 80% of pairs were in order, and changes were worse than predicting none. A melt compensates each charge and these cells don't, and the errors follow the defect's charge, by about 1 eV for each unit.", "definitions": "A level is the Fermi level at which two relaxed charges are equal in energy, whatever barrier lies between them. A vertical level keeps the atoms of its first charge, and has no attraction between electron and hole. Each method's edges are its own highest filled and lowest empty levels of the same cell with nothing added. They can be tail states, and they and the film's own traps can lie on the miscoordinated atoms that a fast quench leaves. U is the level at which a charge gains an electron less that at which it loses one. It is given only at sites where every carrier is on or beside the defect, and the spin on the Mo changes in both steps with no bond between anions made or broken, so its mean needn't be the difference of the mean levels. A carrier counts as spread if under about half of it lies in a sphere of 15 atoms' volume. So small a cell can't hold a shallow, hydrogen-like state. A state with no unpaired electron is spin-restricted. Each method has its own state of each charge, which is the lowest that it found, except that one with a spread carrier has to be 0.7 eV lower to count, and one with a carrier trapped elsewhere 0.5 eV. Charges that weren't tried can be lower, as the film itself can trap further carriers. A bond is any contact within 0.45 Å of the covalent radii's sum that no third atom bridges at over 80°. Formation energies have the Fermi level at the method's own valence edge, and exchange atoms with bcc Mo and hcp Y. They leave out what the glass itself gained, where undoing the defect shows a gain. If the Mo held all the change, its formal valence would be the charge plus 3. An atom's spin or share is that in its Voronoi cell.", "charges_tried": ["+3", "+2", "+1", "0", "−1"], "site": "4 of 6", "place_angstrom": [6.1, 5.54, 5.08], "bonds_of_the_Y_that_was_there_in_r2scan": "O at 2.23, O at 2.24, O at 2.27, O at 2.29, O at 2.37, O at 2.43 Å", "the_host_cells_atoms_by_number_of_bonds_in_r2scan": {"O": {"3": 7, "4": 48, "5": 8}, "Y": {"5": 6, "6": 29, "7": 7}}, "structure_before_relaxing_made_from_the_r2scan_host": {"lattice_angstrom": [[11.594, -0.158, -0.03], [-0.158, 11.712, -0.091], [-0.03, -0.091, 11.628]], "positions_angstrom": {"O1": [4.39, 6.68, 3.9], "O2": [10.88, 5.79, 2.07], "O3": [1.93, 5.05, 7.48], "O4": [9.68, 0.1, 11.37], "O5": [0.72, 8.98, 9.62], "O6": [5.37, 1.79, 9.56], "O7": [0.29, 10.9, 3.52], "O8": [0.18, 8.76, 1.19], "O9": [7.73, 2.77, 11.01], "O10": [10.01, 2.57, 5.03], "O11": [1.14, 5.57, 4.32], "O12": [6.66, 1.87, 1.87], "O13": [0.48, 2.6, 2.66], "O14": [7.68, 0.02, 6.76], "O15": [8.54, 6.79, 9.41], "O16": [3.58, 3.66, 2.06], "O17": [2.38, 5.71, 10.26], "O18": [1.54, 11.53, 9.18], "O19": [6.56, 8.72, 9.88], "O20": [8.72, 8.84, 0.97], "O21": [1.76, 1.7, 5.58], "O22": [1.97, 10.77, 6.44], "O23": [4.76, 10.24, 6.23], "O24": [10.82, 11.15, 5.95], "O25": [6.28, 10.77, 0.53], "O26": [9.21, 3.2, 2.23], "O27": [9.63, 9.56, 9.36], "O28": [0.84, 0.33, 0.73], "O29": [6.23, 0.5, 4.26], "O30": [7.48, 0.05, 9.66], "O31": [5.68, 4.64, 11.5], "O32": [7.42, 6.74, 3.65], "O33": [5.56, 7.8, 0.81], "O34": [5.82, 6.02, 9.13], "O35": [4.19, 10.88, 9.27], "O36": [10.77, 8.25, 3.87], "O37": [3.43, 8.11, 9.63], "O38": [5.31, 9.52, 3.33], "O39": [3.22, 0.29, 3.03], "O40": [2.27, 8.83, 3.68], "O41": [8.28, 9.53, 3.79], "O42": [7.39, 3.72, 4.83], "O43": [11.19, 6.35, 10.61], "O44": [7.76, 6.03, 6.47], "O45": [10.81, 8.04, 6.69], "O46": [4.17, 4.03, 8.59], "O47": [10.67, 3.0, 10.52], "O48": [2.32, 2.97, 11.19], "O49": [10.62, 0.36, 8.65], "O50": [9.75, 0.49, 2.88], "O51": [7.94, 8.93, 6.53], "O52": [10.19, 5.5, 5.2], "O53": [8.29, 3.45, 8.44], "O54": [8.42, 5.64, 0.22], "O55": [2.51, 6.45, 1.53], "O56": [10.79, 5.18, 8.13], "O57": [5.07, 7.06, 6.66], "O58": [4.27, 4.22, 5.29], "O59": [1.73, 2.42, 8.47], "O60": [4.15, 0.89, 0.37], "O61": [2.11, 7.94, 6.68], "O62": [3.02, 9.3, 0.65], "O63": [4.23, 1.31, 7.05], "Y64": [3.68, 6.21, 8.37], "Y65": [5.33, 0.02, 2.38], "Y66": [9.11, 1.6, 9.6], "Y67": [3.55, 0.23, 5.35], "Y68": [3.92, 8.02, 2.21], "Y69": [0.77, 7.26, 2.89], "Y70": [1.0, 4.16, 9.49], "Y71": [9.22, 10.59, 7.34], "Y72": [4.72, 9.48, 10.86], "Y73": [3.13, 3.23, 6.86], "Y74": [3.54, 4.79, 0.21], "Y75": [6.14, 3.82, 9.36], "Y76": [6.92, 7.51, 7.88], "Y77": [3.85, 8.34, 5.41], "Y78": [7.03, 8.42, 2.4], "Y79": [0.47, 6.19, 6.41], "Y80": [2.49, 9.68, 8.36], "Y81": [11.37, 10.82, 10.29], "Y82": [10.52, 1.73, 1.11], "Y83": [9.99, 10.01, 2.58], "Y84": [6.73, 6.69, 10.93], "Y85": [9.45, 4.77, 9.9], "Y86": [1.67, 7.62, 11.09], "Y87": [0.85, 0.73, 7.45], "Y88": [3.23, 1.34, 9.87], "Y89": [10.04, 7.06, 0.66], "Y90": [11.47, 1.03, 4.34], "Y91": [8.06, 10.09, 10.83], "Y92": [10.78, 4.19, 3.5], "Y93": [8.01, 1.88, 3.8], "Y94": [0.48, 9.55, 5.36], "Y95": [1.67, 10.49, 1.93], "Y96": [2.44, 1.93, 1.51], "Y97": [6.29, 1.05, 11.37], "Y98": [8.94, 4.13, 6.38], "Y99": [6.71, 10.37, 5.14], "Y100": [7.39, 3.91, 1.21], "Y101": [3.11, 4.91, 3.69], "Y102": [10.52, 7.62, 8.84], "Y103": [9.03, 7.47, 5.1], "Y104": [5.82, 0.15, 8.03], "Mo105": [6.1, 5.54, 5.08]}}, "gap_in_hse06_ev": 5.15, "gap_in_r2scan_ev": 4.18, "levels": [{"charges": "+3/+2", "above_valence_edge_in_hse06_ev": 2.45, "below_conduction_edge_in_hse06_ev": 2.7, "above_valence_edge_in_r2scan_ev": 1.92}, {"charges": "+2/+1", "above_valence_edge_in_hse06_ev": 3.0, "below_conduction_edge_in_hse06_ev": 2.15, "above_valence_edge_in_r2scan_ev": 2.32}, {"charges": "+1/0", "above_valence_edge_in_hse06_ev": 3.43, "below_conduction_edge_in_hse06_ev": 1.72, "above_valence_edge_in_r2scan_ev": 2.81}, {"charges": "0/−1", "above_valence_edge_in_hse06_ev": 3.91, "below_conduction_edge_in_hse06_ev": 1.24, "above_valence_edge_in_r2scan_ev": 3.19}], "vertical_levels": [{"from_charge": "+3", "to_charge": "+2", "above_valence_edge_in_hse06_ev": 3.8, "below_conduction_edge_in_hse06_ev": 1.35}, {"from_charge": "+2", "to_charge": "+3", "above_valence_edge_in_hse06_ev": 1.07, "below_conduction_edge_in_hse06_ev": 4.08}, {"from_charge": "+2", "to_charge": "+1", "above_valence_edge_in_hse06_ev": 4.3, "below_conduction_edge_in_hse06_ev": 0.85}, {"from_charge": "+1", "to_charge": "+2", "above_valence_edge_in_hse06_ev": 1.65, "below_conduction_edge_in_hse06_ev": 3.5}, {"from_charge": "+1", "to_charge": "0", "above_valence_edge_in_hse06_ev": 4.69, "below_conduction_edge_in_hse06_ev": 0.46}, {"from_charge": "0", "to_charge": "+1", "above_valence_edge_in_hse06_ev": 2.08, "below_conduction_edge_in_hse06_ev": 3.07}, {"from_charge": "0", "to_charge": "−1", "above_valence_edge_in_hse06_ev": 5.48, "below_conduction_edge_in_hse06_ev": -0.33, "notes_on_hse06": ["Here it lies within the conduction band."]}, {"from_charge": "−1", "to_charge": "0", "above_valence_edge_in_hse06_ev": 2.51, "below_conduction_edge_in_hse06_ev": 2.64}], "u_by_charge_in_hse06_ev": {"+2": 0.56, "+1": 0.42, "0": 0.48}, "states_in_hse06": [{"charge": "+3", "unpaired_electrons": 0, "lowest_of_the_charges_tried_at_fermi_levels": "below 2.45 eV", "formation_energy_in_r2scan_ev": -0.6, "correction_included_in_hse06_ev": 0.85, "bonds_of_the_added_Mo": "O at 1.74, O at 1.81, O at 1.87, O at 1.91, O at 2.04 Å", "unpaired_electrons_tried_in_either_method": [0], "starts": {"HSE06": 1, "r²SCAN": 9}, "largest_force_ev_per_angstrom": 0.011, "relaxed_positions_of_atoms_that_moved_over_0.15_angstrom": {"O1": [4.59, 6.65, 3.97], "O10": [9.8, 2.66, 4.99], "O15": [8.51, 6.65, 9.2], "O29": [6.5, 0.45, 4.14], "O32": [7.1, 7.0, 3.91], "O42": [6.79, 4.38, 3.64], "O44": [7.26, 5.56, 6.16], "O55": [2.63, 6.32, 1.79], "O56": [10.74, 5.0, 7.98], "O57": [4.96, 7.25, 6.82], "O58": [4.68, 4.56, 5.3], "O61": [2.01, 8.03, 6.59], "O63": [4.41, 1.44, 6.8], "Y78": [7.02, 8.66, 2.29], "Y88": [3.18, 1.25, 10.02], "Y93": [8.15, 1.74, 3.55], "Y98": [9.18, 4.15, 6.57], "Y103": [9.11, 7.61, 5.05], "Mo105": [6.15, 5.57, 4.73]}}, {"charge": "+2", "unpaired_electrons": 1, "carriers": "on or beside the defect", "lowest_of_the_charges_tried_at_fermi_levels": "above 2.45 eV and below 3.00 eV", "formation_energy_in_r2scan_ev": 1.32, "correction_included_in_hse06_ev": 0.39, "bonds_of_the_added_Mo": "O at 1.74, O at 1.94, O at 2.00, O at 2.01, O at 2.01 Å", "atoms_with_most_spin": [{"atom": "Mo105", "spin": 0.78}], "unpaired_electrons_tried_in_either_method": [1], "starts": {"HSE06": 3, "r²SCAN": 11}, "largest_force_ev_per_angstrom": 0.027, "relaxed_positions_of_atoms_that_moved_over_0.15_angstrom": {"O1": [4.65, 6.64, 3.94], "O10": [9.77, 2.69, 4.99], "O15": [8.5, 6.66, 9.23], "O23": [4.72, 10.33, 6.11], "O29": [6.48, 0.47, 4.13], "O32": [7.29, 6.93, 3.81], "O42": [6.8, 4.22, 3.68], "O44": [7.36, 5.7, 6.17], "O55": [2.65, 6.34, 1.78], "O56": [10.7, 5.08, 7.99], "O57": [4.89, 7.33, 6.89], "O58": [4.58, 4.51, 5.39], "O61": [1.98, 8.05, 6.55], "O63": [4.39, 1.43, 6.83], "Y93": [8.12, 1.78, 3.56], "Y98": [9.12, 4.24, 6.55], "Mo105": [6.16, 5.52, 4.65]}}, {"charge": "+1", "unpaired_electrons": 2, "carriers": "on or beside the defect", "lowest_of_the_charges_tried_at_fermi_levels": "above 3.00 eV and below 3.43 eV", "formation_energy_in_r2scan_ev": 3.64, "correction_included_in_hse06_ev": 0.1, "bonds_of_the_added_Mo": "O at 2.00, O at 2.01, O at 2.07, O at 2.10, O at 2.17, O at 2.22 Å", "atoms_with_most_spin": [{"atom": "Mo105", "spin": 1.6}], "unpaired_electrons_tried_in_either_method": [0, 2], "starts": {"HSE06": 2, "r²SCAN": 15}, "largest_force_ev_per_angstrom": 0.014, "relaxed_positions_of_atoms_that_moved_over_0.15_angstrom": {"O1": [4.62, 6.66, 3.9], "O29": [6.41, 0.46, 4.14], "O32": [7.34, 6.72, 3.83], "O42": [7.23, 3.93, 4.71], "O44": [7.6, 5.98, 6.36], "O58": [4.5, 4.42, 5.33], "O61": [2.25, 7.87, 6.77], "O63": [4.37, 1.34, 6.83]}}, {"charge": "0", "unpaired_electrons": 3, "carriers": "on or beside the defect", "lowest_of_the_charges_tried_at_fermi_levels": "above 3.43 eV and below 3.91 eV", "formation_energy_in_r2scan_ev": 6.45, "bonds_of_the_added_Mo": "O at 2.07, O at 2.08, O at 2.10, O at 2.16, O at 2.19 Å", "atoms_with_most_spin": [{"atom": "Mo105", "spin": 2.43}, {"atom": "O42", "spin": 0.12, "from_the_added_atom_angstrom": 2.1, "bonds": "Mo at 2.08, Y at 2.18, Y at 2.22 Å"}, {"atom": "O44", "spin": 0.1, "from_the_added_atom_angstrom": 2.1, "bonds": "Mo at 2.07, Y at 2.25, Y at 2.27, Y at 2.37 Å"}], "other_minima": [{"uncorrected_energy_over_this_in_hse06_ev": 0.09, "unpaired_electrons": 3}], "unpaired_electrons_tried_in_either_method": [1, 3], "starts": {"HSE06": 2, "r²SCAN": 15}, "largest_force_ev_per_angstrom": 0.045, "relaxed_positions_of_atoms_that_moved_over_0.15_angstrom": {"O1": [4.55, 6.7, 3.98], "O23": [4.72, 10.32, 6.09], "O29": [6.42, 0.46, 4.13], "O42": [7.35, 3.76, 4.67], "O44": [7.54, 5.99, 6.24], "O55": [2.61, 6.39, 1.68], "O56": [10.91, 5.26, 8.21], "O57": [4.84, 7.4, 7.0], "O58": [4.46, 4.34, 5.28], "O61": [1.95, 8.04, 6.57], "O63": [4.33, 1.37, 6.9], "Y98": [8.79, 4.11, 6.27], "Mo105": [6.16, 5.47, 4.79]}}, {"charge": "−1", "unpaired_electrons": 4, "carriers": "on or beside the defect", "lowest_of_the_charges_tried_at_fermi_levels": "above 3.91 eV", "formation_energy_in_r2scan_ev": 9.63, "correction_included_in_hse06_ev": 0.07, "bonds_of_the_added_Mo": "O at 2.08, O at 2.11, O at 2.12, O at 2.29 Å", "atoms_with_most_spin": [{"atom": "Mo105", "spin": 3.23}, {"atom": "O58", "spin": 0.14, "from_the_added_atom_angstrom": 2.1, "bonds": "Y at 2.07, Mo at 2.08, Y at 2.15 Å"}, {"atom": "O44", "spin": 0.14, "from_the_added_atom_angstrom": 2.1, "bonds": "Mo at 2.11, Y at 2.21, Y at 2.24, Y at 2.29 Å"}, {"atom": "O42", "spin": 0.13, "from_the_added_atom_angstrom": 2.1, "bonds": "Mo at 2.12, Y at 2.19, Y at 2.20 Å"}], "other_minima": [{"uncorrected_energy_over_this_in_hse06_ev": 0.06, "unpaired_electrons": 4}, {"uncorrected_energy_over_this_in_hse06_ev": 0.56, "unpaired_electrons": 2}], "unpaired_electrons_tried_in_either_method": [0, 2, 4], "starts": {"HSE06": 3, "r²SCAN": 16}, "largest_force_ev_per_angstrom": 0.033, "relaxed_positions_of_atoms_that_moved_over_0.15_angstrom": {"O2": [11.16, 5.69, 2.05], "O15": [8.47, 6.74, 9.24], "O20": [8.86, 9.04, 0.88], "O29": [6.38, 0.49, 4.18], "O32": [8.29, 6.94, 2.83], "O42": [7.28, 3.65, 4.9], "O43": [10.99, 6.51, 10.78], "O44": [7.77, 6.08, 6.25], "O46": [4.07, 3.99, 8.75], "O56": [10.92, 5.29, 8.24], "O57": [4.98, 6.9, 6.7], "O58": [4.22, 4.07, 5.32], "Y78": [7.16, 8.62, 2.21], "Y86": [1.55, 7.62, 11.18], "Y89": [9.87, 6.98, 1.03], "Y101": [3.25, 4.96, 3.72], "Y103": [9.05, 7.44, 4.93], "Mo105": [5.98, 5.12, 5.69]}}]}